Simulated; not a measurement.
{"formula": "La3AuIn3Ge2", "space_group": "P-62m", "property": "optical response and colour of a metal", "method": {"name": "r²SCAN", "program": "dft", "known_error": "In our tests on 21 metals, its reflectance near 633 nm missed the measured one by 4 percentage points in the median, but by 19 to 28 in copper, TiN and AuAl₂, and in an earlier test by 38 in VN."}, "notes": ["The spectrum is that of independent particles, without local fields or spin–orbit coupling. The free electrons' damping isn't calculated, but taken as 0.1 eV. The transitions between bands are smeared by 0.1 eV, and their lifetimes, which would smooth peaks and dips, are left out.", "A reflectance is a flat surface's at normal incidence, and the colour is that of its mirror reflection in daylight. They and ε are means over polarisations. The film is free-standing and has that mean ε, and the sunlight is AM1.5G. The sphere is far smaller than the wavelength, and a value for a range is a mean over photon energy. The dip is the lowest clear local minimum from 390 to 750 nm, and its place is only rough.", "r²SCAN misplaces the f levels of La, so the transitions from or to them are unreliable.", "The lowest plasmon is taken as the first energy at which ε₁ rises through zero with an ε₂ under 2, or under 5 if that zero is sharp. The strongest peak of energy loss can lie far higher. Over 8 eV ε₁ often grazes zero, so the plasmon can be many eV wide, and another zero could have counted. Its energy hasn't been tested against measurement."], "structure": {"cell": {"a": 7.651, "c": 4.531}, "sites": [["La", "3f", 0.4097, 0, 0], ["Au", "1a", 0, 0, 0], ["In", "3g", 0.7579, 0, 0.5], ["Ge", "2d", "1/3", "2/3", 0.5]], "relaxed_in": "r²SCAN", "starting_structure": "a calculated one from the Alexandria database"}, "values": {"unscreened_plasma_energy_of_free_electrons_eV": 2.64, "least_unscreened_plasma_energy_over_polarisations_eV": 2.27, "polarisation_of_plasmon_and_onset": "across c", "lowest_plasmon_eV": 11.98, "interband_onset_eV": null, "reflectance_percent": {"450 nm": 58, "550 nm": 56, "633 nm": 54, "650 nm": 55}, "permittivity_at_633_nm": {"ε1": 1.4, "ε2": 23}, "dip_in_reflectance": {"wavelength_nm": 520, "reflectance_percent": 52}, "interband_ε2": {"0.5 eV": 67, "0.75 eV": 39, "1 eV": 30, "1.25 eV": 33, "1.5 eV": 33, "2 eV": 23, "3 eV": 17, "5 eV": 6.3}, "colour_CIELAB": {"L*": 79, "a*": 2, "b*": -2, "C*": 3}, "sunlight_absorbed_by_an_opaque_piece_percent": 42, "daylight_through_a_10_nm_film_percent": 20, "width_of_hyperbolic_range_eV": 0.0, "absorption_of_a_small_sphere_in_water_um2_per_um3": {"400 to 700 nm": 13, "700 to 1350 nm": 4.1}, "mean_interband_ε2_from_800_to_2500_nm": 37}, "ground_state": {"method": "r²SCAN", "program": "dft", "energy_above_hull_meV_per_atom": 24, "magnetic_order": "none"}, "notes_on_the_results": {"notes": ["The free electrons' plasma energy is 2.64 eV (2.8 across c and 2.3 along c). The plasmon is given for light polarised across c, where the crystal conducts best. That polarisation's ε₁ first rises through zero at 0.28 eV, but with an ε₂ of 92 that is too damped to count as a plasmon. The lowest zero that is sharp, or has little loss, is the plasmon at 11.98 eV.", "Up to 8 eV, the mean ε₂ of the transitions between bands has a local peak of 67 at 0.5 eV. For light polarised across c, the ε₂ of the transitions between bands is already over 1 at 0.3 eV, the lowest energy that is looked at, so no onset is given. A clear window, in which it stays under 1 just above the plasmon, is looked for only where the plasmon lies under 5 eV.", "At 633 nm, by axis, ε is −0.08 + 27i across c and 4.3 + 16i along c. Depending on the polarisation, it reflects 59% across c and 46% along c, a contrast of 12 points by the unrounded values.", "The absorption of a small sphere of it in water has no strong, clear peak between 0.5 and 5 eV, but rises to 82 μm² per μm³ by 5 eV. The sphere's plasmon needs ε₁ near −3.5 and a small ε₂.", "From 2.50 eV to 2.85 eV, ε₁ is negative for one polarisation and positive for another, and that is the widest of several such stretches. But to count as hyperbolic it has to be larger in size than ε₂ in both, and no such range is 0.05 eV wide. Within that stretch it comes nearest at 2.64 eV, where ε is −4.2 + 24i across c and 2.8 + 17i along c."]}, "run_times": {"this_property": ["r²SCAN single point with independent-particle optics (9 atoms, 360 k-points, 161 bands, k·p interpolation between the k-points): 2.3 min on 4 vCPUs (AMD EPYC)."]}}